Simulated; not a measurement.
{"material": "amorphous Y₀.₆Lu₀.₄O₁.₅ on GaP", "family": "amorphous insulators on silicon, germanium and other cubic channels", "design": {"channel": "GaP", "host": "Y", "guest": "Lu", "share": 0.4, "nitrogen": 0}, "what": "one periodic stack of amorphous Y₀.₆Lu₀.₄O₁.₅ and GaP(001), with two interfaces", "formula": "Ga48Lu18Y28O81P40", "method": "A stack is periodic, with two abrupt interfaces on GaP(001), and has no native oxide, interlayer, hydrogen or fixed charge. Both of the channel's faces end in Ga. The insulator has just enough extra anions to take the electrons of the faces' cut bonds. The insulator was melted and quenched between the faces by the learned potential PET-MAD, with every mass set to 25 u, under restraints that keep the channel whole, its back bonds free of anions, the anions apart and the film unpolarised. Then r²SCAN relaxed it for up to about eight steps at one k-point, with the channel's inner planes held, and lined up the two sides by the potentials at their atoms. The insulator's edges are medians over 6 cells of the glass alone, which PET-MAD quenched and r²SCAN relaxed. They are from PBE0 with 1/ε∞ of exact exchange, in one snapshot of PET-MAD's zero-point and 300 K vibrations. The channel's edges are HSE06's at r²SCAN's lattice, with the valence edge raised as spin–orbit coupling raises r²SCAN's. The code is our DFT code, but for the channel's lattice and spin–orbit shift and the glass's ε∞, which are VASP's.", "check_against_measurements": {"summary": "This method failed its check, against internal photoemission from one group on 12 channels and photoemission from seven groups on silicon. Between channels, a change in the insulator's conduction edge over the channel's valence edge was 0.68 eV off (root mean square), where 0.5 was allowed and predicting no change gives 0.70. A change of insulator was 0.69 eV off for electrons, against 0.64, and 0.87 for holes, against 0.92. Without silica, both were about twice as far off as predicting no change. Against internal photoemission, the conduction edges of insulators other than silica lay 0.5 eV too low on silicon, on average, and 0.5 eV too high on germanium. Barriers for holes were 0.7 eV too high on average, and Al₂O₃'s and HfO₂'s on silicon 0.9 to 2.3 eV too high. Nine of the alloy channels weren't compared, SiGe among them. The channel's gap, which the barrier for electrons subtracts, is unchecked, as are the density, the permittivity and the bonds.", "properties": {}}, "caveats": ["The potential feels no long-range field, and it sets where the ions near the interface end up, and so the interface's dipole. Melting eight pairs again in r²SCAN moved their mean barriers by up to 0.7 eV, and the standard errors leave that out.", "A stack has a gap if r²SCAN gives it over 0.3 eV at its one k-point. The others are averaged in, and the mean is unsound if they are the majority.", "By our own rule, a cell is partly crystallised if its cations' strongest Bragg peak is over half a perfect crystal's. Glassy ones have 0.15 to 0.4 of it, and some lie between.", "The hybrid's gaps of these glasses can miss those of real films by about 2 eV either way. Silica's is 9.9 eV against a measured 8.9 (Afanas'ev and Stesmans, 2000)."], "this_stack": {"electron_barrier_ev": 1.022, "hole_barrier_ev": 2.17, "r2scan_gap_at_one_k_point_ev": 2.416}, "mean_of_all_stacks": {"electron_barrier_ev": 1.122, "hole_barrier_ev": 2.069, "percent_with_a_gap": 100.0}, "partly_crystallised": false, "strongest_bragg_peak_of_the_cations": 0.347, "mean_atom_of_the_channel_faces": {"bonds_to_insulator_anions": 2.0, "bonds_to_insulator_cations": 0.0, "bonds_along_the_face": 0.0, "share_with_under_four_bonds": 0.0}, "largest_force_left_ev_angstrom": 0.075, "quench_ps": 13.8, "structure_from_learned_potential": {"lattice_angstrom": [[10.9, 0.0, 0.0], [0.0, 10.9, 0.0], [0.0, 0.0, 32.352]], "sites_fractional": [["Ga", 0.9826, 0.98, 0.4213], ["Ga", 0.2537, 0.2682, 0.4142], ["Ga", 0.0152, 0.5036, 0.4181], ["Ga", 0.2184, 0.7337, 0.4301], ["Ga", 0.5132, 0.0144, 0.4112], ["Ga", 0.7294, 0.2559, 0.4229], ["Ga", 0.4687, 0.4901, 0.4257], ["Ga", 0.7772, 0.7506, 0.4234], ["P", 0.1238, 0.3787, 0.3734], ["P", 0.3688, 0.1255, 0.3756], ["P", 0.1234, 0.8715, 0.3811], ["P", 0.3677, 0.635, 0.3841], ["P", 0.6182, 0.3893, 0.3812], ["P", 0.8753, 0.1339, 0.3835], ["P", 0.6315, 0.8648, 0.3801], ["P", 0.8788, 0.6216, 0.3784], ["Ga", 0.9969, 0.2478, 0.3365], ["Ga", 0.245, 0.9954, 0.3364], ["Ga", 0.0006, 0.7501, 0.3367], ["Ga", 0.2553, 0.5072, 0.3369], ["Ga", 0.5027, 0.2545, 0.3369], ["Ga", 0.7526, 0.0028, 0.3387], ["Ga", 0.4979, 0.7481, 0.3384], ["Ga", 0.7487, 0.5014, 0.3371], ["P", 0.125, 0.125, 0.2948], ["P", 0.375, 0.375, 0.2948], ["P", 0.125, 0.625, 0.2948], ["P", 0.375, 0.875, 0.2948], ["P", 0.625, 0.125, 0.2948], ["P", 0.875, 0.375, 0.2948], ["P", 0.625, 0.625, 0.2948], ["P", 0.875, 0.875, 0.2948], ["Ga", 0.0, 0.0, 0.2527], ["Ga", 0.25, 0.25, 0.2527], ["Ga", 0.0, 0.5, 0.2527], ["Ga", 0.25, 0.75, 0.2527], ["Ga", 0.5, 0.0, 0.2527], ["Ga", 0.75, 0.25, 0.2527], ["Ga", 0.5, 0.5, 0.2527], ["Ga", 0.75, 0.75, 0.2527], ["P", 0.125, 0.375, 0.2106], ["P", 0.375, 0.125, 0.2106], ["P", 0.125, 0.875, 0.2106], ["P", 0.375, 0.625, 0.2106], ["P", 0.625, 0.375, 0.2106], ["P", 0.875, 0.125, 0.2106], ["P", 0.625, 0.875, 0.2106], ["P", 0.875, 0.625, 0.2106], ["Ga", 0.0, 0.25, 0.1685], ["Ga", 0.25, 0.0, 0.1685], ["Ga", 0.0, 0.75, 0.1685], ["Ga", 0.25, 0.5, 0.1685], ["Ga", 0.5, 0.25, 0.1685], ["Ga", 0.75, 0.0, 0.1685], ["Ga", 0.5, 0.75, 0.1685], ["Ga", 0.75, 0.5, 0.1685], ["P", 0.125, 0.125, 0.1263], ["P", 0.375, 0.375, 0.1263], ["P", 0.125, 0.625, 0.1263], ["P", 0.375, 0.875, 0.1263], ["P", 0.625, 0.125, 0.1263], ["P", 0.875, 0.375, 0.1263], ["P", 0.625, 0.625, 0.1263], ["P", 0.875, 0.875, 0.1263], ["Ga", 0.0022, 0.0006, 0.0826], ["Ga", 0.249, 0.2526, 0.0825], ["Ga", 0.0006, 0.4988, 0.082], ["Ga", 0.2452, 0.7558, 0.085], ["Ga", 0.4979, 0.002, 0.0847], ["Ga", 0.753, 0.2479, 0.0837], ["Ga", 0.5041, 0.4956, 0.0848], ["Ga", 0.7544, 0.7464, 0.0839], ["P", 0.1143, 0.3623, 0.0373], ["P", 0.388, 0.1383, 0.041], ["P", 0.1364, 0.8891, 0.0387], ["P", 0.3674, 0.6188, 0.0475], ["P", 0.6318, 0.3753, 0.0407], ["P", 0.8736, 0.1201, 0.0395], ["P", 0.6173, 0.8647, 0.0457], ["P", 0.8857, 0.6345, 0.038], ["Ga", 0.9687, 0.249, 0.989], ["Ga", 0.2819, 0.0109, 0.9965], ["Ga", 0.0365, 0.7469, 0.9962], ["Ga", 0.2343, 0.5103, 0.0045], ["Ga", 0.5388, 0.2277, 0.9955], ["Ga", 0.7293, 0.9954, 0.0048], ["Ga", 0.4677, 0.7596, 0.0067], ["Ga", 0.7712, 0.4895, 0.0007], ["Lu", 0.6995, 0.9747, 0.7361], ["Lu", 0.2438, 0.8382, 0.8273], ["O", 0.6228, 0.5255, 0.5685], ["O", 0.1876, 0.2049, 0.4609], ["O", 0.1003, 0.9384, 0.8532], ["O", 0.9373, 0.1172, 0.5431], ["O", 0.5671, 0.206, 0.8148], ["O", 0.131, 0.3725, 0.5247], ["O", 0.7047, 0.365, 0.6292], ["O", 0.8778, 0.5859, 0.8819], ["Y", 0.0264, 0.2681, 0.7708], ["Y", 0.2204, 0.2865, 0.9266], ["O", 0.9553, 0.2877, 0.6526], ["Y", 0.5267, 0.244, 0.8819], ["O", 0.9518, 0.4195, 0.4615], ["O", 0.2407, 0.5914, 0.5353], ["Y", 0.4628, 0.8619, 0.9181], ["O", 0.1441, 0.6296, 0.9782], ["O", 0.7161, 0.2922, 0.4799], ["O", 0.3973, 0.5749, 0.8817], ["O", 0.3565, 0.3794, 0.5756], ["Lu", 0.2962, 0.4519, 0.8397], ["O", 0.3077, 0.2673, 0.7265], ["O", 0.9615, 0.1308, 0.8141], ["O", 0.2946, 0.9385, 0.6909], ["O", 0.6205, 0.1288, 0.431], ["O", 0.621, 0.3667, 0.7213], ["Y", 0.8086, 0.5074, 0.5978], ["O", 0.7451, 0.2226, 0.8854], ["O", 0.8662, 0.3738, 0.9714], ["O", 0.1089, 0.616, 0.4489], ["Lu", 0.5931, 0.1335, 0.4954], ["O", 0.0148, 0.8024, 0.9423], ["O", 0.6049, 0.4426, 0.8816], ["O", 0.417, 0.2042, 0.5149], ["O", 0.4005, 0.8991, 0.9822], ["O", 0.8744, 0.8892, 0.7322], ["Lu", 0.1585, 0.259, 0.678], ["O", 0.4057, 0.462, 0.7825], ["O", 0.1495, 0.4182, 0.7971], ["Y", 0.765, 0.262, 0.683], ["Y", 0.5138, 0.3996, 0.6176], ["O", 0.6951, 0.9653, 0.5123], ["O", 0.8788, 0.3973, 0.813], ["O", 0.8602, 0.5044, 0.5353], ["O", 0.3371, 0.0112, 0.8093], ["Y", 0.0426, 0.558, 0.5149], ["O", 0.27, 0.991, 0.5459], ["O", 0.4672, 0.9821, 0.4662], ["Lu", 0.0208, 0.5173, 0.8413], ["O", 0.2426, 0.0751, 0.9457], ["O", 0.4892, 0.2991, 0.9473], ["O", 0.0393, 0.0271, 0.4728], ["Y", 0.6918, 0.4938, 0.5007], ["O", 0.6446, 0.1117, 0.9729], ["O", 0.8273, 0.2571, 0.7491], ["Y", 0.2191, 0.638, 0.9123], ["O", 0.6266, 0.7982, 0.7197], ["Y", 0.7777, 0.2038, 0.8172], ["Lu", 0.2764, 0.0415, 0.7486], ["Lu", 0.2558, 0.4675, 0.7373], ["O", 0.2182, 0.7389, 0.6088], ["O", 0.1358, 0.4447, 0.8882], ["Lu", 0.239, 0.5292, 0.6001], ["O", 0.3485, 0.3807, 0.44], ["O", 0.4721, 0.688, 0.9555], ["O", 0.7671, 0.6956, 0.6238], ["Lu", 0.567, 0.7066, 0.5998], ["Y", 0.5708, 0.8235, 0.4918], ["O", 0.4662, 0.7828, 0.8109], ["Y", 0.947, 0.9426, 0.8121], ["Y", 0.7925, 0.4185, 0.9071], ["O", 0.8726, 0.8712, 0.4464], ["O", 0.699, 0.5448, 0.9524], ["Y", 0.4902, 0.0293, 0.6685], ["O", 0.6343, 0.773, 0.8887], ["O", 0.1668, 0.6507, 0.8415], ["Y", 0.9872, 0.1305, 0.6078], ["Lu", 0.5252, 0.994, 0.8166], ["O", 0.7273, 0.0058, 0.8002], ["O", 0.0238, 0.5561, 0.6041], ["Y", 0.0135, 0.2463, 0.493], ["Lu", 0.2797, 0.7872, 0.5434], ["Y", 0.8019, 0.7285, 0.6914], ["O", 0.4967, 0.512, 0.4815], ["O", 0.7004, 0.681, 0.4685], ["Lu", 0.9037, 0.9383, 0.5123], ["O", 0.2125, 0.4525, 0.6619], ["O", 0.286, 0.8243, 0.8949], ["Lu", 0.3291, 0.4036, 0.5085], ["O", 0.0727, 0.396, 0.7217], ["O", 0.3013, 0.4594, 0.9548], ["Y", 0.0141, 0.769, 0.6082], ["O", 0.3347, 0.6451, 0.7184], ["O", 0.4301, 0.5907, 0.627], ["O", 0.4768, 0.7727, 0.5459], ["O", 0.462, 0.1866, 0.6275], ["Y", 0.8217, 0.757, 0.9156], ["O", 0.9923, 0.953, 0.637], ["O", 0.0996, 0.1202, 0.7234], ["O", 0.1358, 0.8974, 0.7683], ["Y", 0.5012, 0.6775, 0.755], ["Y", 0.5744, 0.6289, 0.8495], ["Y", 0.4867, 0.2779, 0.7578], ["Lu", 0.7627, 0.4551, 0.7591], ["Y", 0.0539, 0.916, 0.7045], ["O", 0.5497, 0.0299, 0.8836], ["Y", 0.0778, 0.9787, 0.9153], ["O", 0.8334, 0.538, 0.7053], ["O", 0.8672, 0.9322, 0.8803], ["O", 0.0016, 0.7878, 0.5406], ["Y", 0.3299, 0.1677, 0.578], ["Y", 0.0146, 0.5115, 0.6725], ["O", 0.0109, 0.7195, 0.6781], ["Lu", 0.7314, 0.0409, 0.9111], ["O", 0.3351, 0.2881, 0.8722], ["O", 0.2684, 0.8193, 0.4758], ["O", 0.4959, 0.0604, 0.741], ["O", 0.1719, 0.1794, 0.6177], ["Lu", 0.4971, 0.5019, 0.9374], ["O", 0.7723, 0.9071, 0.959], ["O", 0.6529, 0.5885, 0.7879], ["O", 0.4899, 0.8501, 0.6379], ["Lu", 0.3346, 0.7581, 0.6632], ["O", 0.688, 0.078, 0.6804], ["O", 0.0279, 0.1882, 0.9399], ["Y", 0.2677, 0.0293, 0.4822]]}, "structure_after_r2scan": {"lattice_angstrom": [[10.9, 0.0, 0.0], [0.0, 10.9, 0.0], [0.0, 0.0, 32.352]], "sites_fractional": [["Ga", 0.9839, 0.9803, 0.4205], ["Ga", 0.2531, 0.2648, 0.416], ["Ga", 0.0167, 0.5033, 0.4184], ["Ga", 0.2196, 0.7327, 0.4297], ["Ga", 0.5159, 0.0128, 0.4122], ["Ga", 0.7326, 0.2529, 0.4233], ["Ga", 0.4721, 0.4885, 0.4263], ["Ga", 0.7779, 0.7512, 0.4234], ["P", 0.1242, 0.3755, 0.3742], ["P", 0.3682, 0.1228, 0.377], ["P", 0.124, 0.8704, 0.3807], ["P", 0.3694, 0.6335, 0.3845], ["P", 0.6201, 0.3875, 0.3817], ["P", 0.8755, 0.1326, 0.3828], ["P", 0.6324, 0.8642, 0.3801], ["P", 0.8792, 0.6205, 0.3786], ["Ga", 0.997, 0.2477, 0.3363], ["Ga", 0.2451, 0.9949, 0.3364], ["Ga", 0.0003, 0.7494, 0.3367], ["Ga", 0.2554, 0.5057, 0.3374], ["Ga", 0.5018, 0.2535, 0.3376], ["Ga", 0.752, 0.0021, 0.3385], ["Ga", 0.4975, 0.7476, 0.3384], ["Ga", 0.7485, 0.5009, 0.3371], ["P", 0.125, 0.125, 0.2948], ["P", 0.375, 0.375, 0.2948], ["P", 0.125, 0.625, 0.2948], ["P", 0.375, 0.875, 0.2948], ["P", 0.625, 0.125, 0.2948], ["P", 0.875, 0.375, 0.2948], ["P", 0.625, 0.625, 0.2948], ["P", 0.875, 0.875, 0.2948], ["Ga", 0.0, 0.0, 0.2527], ["Ga", 0.25, 0.25, 0.2527], ["Ga", 0.0, 0.5, 0.2527], ["Ga", 0.25, 0.75, 0.2527], ["Ga", 0.5, 0.0, 0.2527], ["Ga", 0.75, 0.25, 0.2527], ["Ga", 0.5, 0.5, 0.2527], ["Ga", 0.75, 0.75, 0.2527], ["P", 0.125, 0.375, 0.2106], ["P", 0.375, 0.125, 0.2106], ["P", 0.125, 0.875, 0.2106], ["P", 0.375, 0.625, 0.2106], ["P", 0.625, 0.375, 0.2106], ["P", 0.875, 0.125, 0.2106], ["P", 0.625, 0.875, 0.2106], ["P", 0.875, 0.625, 0.2106], ["Ga", 0.0, 0.25, 0.1685], ["Ga", 0.25, 0.0, 0.1685], ["Ga", 0.0, 0.75, 0.1685], ["Ga", 0.25, 0.5, 0.1685], ["Ga", 0.5, 0.25, 0.1685], ["Ga", 0.75, 0.0, 0.1685], ["Ga", 0.5, 0.75, 0.1685], ["Ga", 0.75, 0.5, 0.1685], ["P", 0.125, 0.125, 0.1263], ["P", 0.375, 0.375, 0.1263], ["P", 0.125, 0.625, 0.1263], ["P", 0.375, 0.875, 0.1263], ["P", 0.625, 0.125, 0.1263], ["P", 0.875, 0.375, 0.1263], ["P", 0.625, 0.625, 0.1263], ["P", 0.875, 0.875, 0.1263], ["Ga", 0.0025, 1.0, 0.0823], ["Ga", 0.2496, 0.2523, 0.0819], ["Ga", 0.0012, 0.4976, 0.0821], ["Ga", 0.2462, 0.7546, 0.0855], ["Ga", 0.4976, 0.0019, 0.0849], ["Ga", 0.7538, 0.2453, 0.0827], ["Ga", 0.5031, 0.4959, 0.0848], ["Ga", 0.7556, 0.7455, 0.0845], ["P", 0.1131, 0.3617, 0.0366], ["P", 0.3893, 0.1377, 0.0405], ["P", 0.1405, 0.888, 0.0399], ["P", 0.3629, 0.6153, 0.0474], ["P", 0.6321, 0.3773, 0.0409], ["P", 0.87, 0.1109, 0.0377], ["P", 0.6124, 0.8584, 0.047], ["P", 0.8873, 0.6343, 0.0388], ["Ga", 0.9662, 0.2483, 0.9897], ["Ga", 0.283, 0.0072, 0.9962], ["Ga", 0.0369, 0.748, 0.9978], ["Ga", 0.2297, 0.5127, 0.0023], ["Ga", 0.5404, 0.2304, 0.9958], ["Ga", 0.7159, 0.9852, 0.0034], ["Ga", 0.4624, 0.7559, 0.0067], ["Ga", 0.7723, 0.4914, 0.0009], ["Lu", 0.7168, 0.9771, 0.7361], ["Lu", 0.2544, 0.8351, 0.8287], ["O", 0.626, 0.5181, 0.5686], ["O", 0.2022, 0.2158, 0.4678], ["O", 0.1032, 0.9183, 0.8577], ["O", 0.9421, 0.1107, 0.5438], ["O", 0.577, 0.2006, 0.8142], ["O", 0.1277, 0.3701, 0.5295], ["O", 0.7072, 0.3565, 0.628], ["O", 0.8864, 0.5865, 0.8823], ["Y", 0.0306, 0.2642, 0.7706], ["Y", 0.2192, 0.2842, 0.9264], ["O", 0.9608, 0.2779, 0.6527], ["Y", 0.531, 0.2431, 0.8803], ["O", 0.9592, 0.4176, 0.4626], ["O", 0.2438, 0.5847, 0.5335], ["Y", 0.4894, 0.8574, 0.92], ["O", 0.1446, 0.6364, 0.9751], ["O", 0.7251, 0.2862, 0.4809], ["O", 0.4035, 0.5576, 0.8804], ["O", 0.3575, 0.3665, 0.5751], ["Lu", 0.2982, 0.4399, 0.8392], ["O", 0.3148, 0.2574, 0.7266], ["O", 0.973, 0.1273, 0.8157], ["O", 0.2988, 0.9229, 0.693], ["O", 0.6218, 0.1284, 0.4318], ["O", 0.6281, 0.3604, 0.7209], ["Y", 0.8133, 0.4999, 0.5975], ["O", 0.7501, 0.2271, 0.8849], ["O", 0.8664, 0.3751, 0.9724], ["O", 0.1085, 0.6175, 0.4487], ["Lu", 0.6005, 0.1281, 0.4966], ["O", 0.9894, 0.8247, 0.9499], ["O", 0.6137, 0.4397, 0.8809], ["O", 0.4245, 0.1958, 0.5163], ["O", 0.4046, 0.8988, 0.982], ["O", 0.8868, 0.8827, 0.7328], ["Lu", 0.1648, 0.2507, 0.6775], ["O", 0.4111, 0.4459, 0.7837], ["O", 0.1522, 0.4172, 0.7959], ["Y", 0.7703, 0.2564, 0.6819], ["Y", 0.5165, 0.3932, 0.6156], ["O", 0.702, 0.9604, 0.5133], ["O", 0.8855, 0.3938, 0.8115], ["O", 0.8614, 0.5051, 0.5351], ["O", 0.3456, 0.0096, 0.81], ["Y", 0.0444, 0.5553, 0.5141], ["O", 0.273, 0.9836, 0.5457], ["O", 0.473, 0.9787, 0.4675], ["Lu", 0.0275, 0.5165, 0.8415], ["O", 0.2323, 0.0752, 0.9475], ["O", 0.4951, 0.2974, 0.9464], ["O", 0.0442, 0.0318, 0.4713], ["Y", 0.6936, 0.4889, 0.5003], ["O", 0.6516, 0.1183, 0.9744], ["O", 0.8311, 0.2444, 0.7489], ["Y", 0.2397, 0.6373, 0.9111], ["O", 0.6401, 0.8043, 0.7182], ["Y", 0.7866, 0.1984, 0.8178], ["Lu", 0.285, 0.0365, 0.749], ["Lu", 0.2648, 0.4578, 0.7374], ["O", 0.2201, 0.7289, 0.6072], ["O", 0.1369, 0.4353, 0.8872], ["Lu", 0.2373, 0.516, 0.5973], ["O", 0.3489, 0.3817, 0.4385], ["O", 0.4667, 0.6805, 0.9558], ["O", 0.7726, 0.6881, 0.6238], ["Lu", 0.5707, 0.6971, 0.5992], ["Y", 0.5755, 0.82, 0.4922], ["O", 0.4737, 0.7807, 0.8072], ["Y", 0.9597, 0.9386, 0.813], ["Y", 0.8004, 0.4191, 0.9073], ["O", 0.8756, 0.8711, 0.4464], ["O", 0.7033, 0.5469, 0.952], ["Y", 0.4995, 0.0162, 0.6694], ["O", 0.6368, 0.7556, 0.8846], ["O", 0.1782, 0.6452, 0.8426], ["Y", 0.9897, 0.1202, 0.6085], ["Lu", 0.5346, 0.9869, 0.8164], ["O", 0.7387, 0.0, 0.8009], ["O", 0.0254, 0.5491, 0.6045], ["Y", 0.0152, 0.245, 0.4949], ["Lu", 0.2835, 0.7791, 0.5424], ["Y", 0.8125, 0.7269, 0.6907], ["O", 0.4987, 0.5011, 0.4827], ["O", 0.7023, 0.678, 0.4684], ["Lu", 0.9098, 0.9357, 0.5114], ["O", 0.2184, 0.4429, 0.6604], ["O", 0.3191, 0.8135, 0.892], ["Lu", 0.3263, 0.3849, 0.5068], ["O", 0.0802, 0.3881, 0.721], ["O", 0.3033, 0.4564, 0.9545], ["Y", 0.0169, 0.7615, 0.6078], ["O", 0.346, 0.6334, 0.7173], ["O", 0.4329, 0.5813, 0.6256], ["O", 0.4809, 0.7684, 0.5462], ["O", 0.4648, 0.1739, 0.6287], ["Y", 0.817, 0.7553, 0.9156], ["O", 0.9943, 0.9431, 0.638], ["O", 0.1072, 0.1131, 0.7234], ["O", 0.1409, 0.8961, 0.7707], ["Y", 0.5127, 0.684, 0.7511], ["Y", 0.5724, 0.6169, 0.8455], ["Y", 0.4952, 0.269, 0.7574], ["Lu", 0.7681, 0.4495, 0.7578], ["Y", 0.0664, 0.9089, 0.7049], ["O", 0.5616, 0.0294, 0.883], ["Y", 0.0626, 0.9865, 0.9172], ["O", 0.8409, 0.5349, 0.705], ["O", 0.8693, 0.9396, 0.884], ["O", 0.0054, 0.785, 0.5405], ["Y", 0.3342, 0.1568, 0.5792], ["Y", 0.0219, 0.5053, 0.6725], ["O", 0.0212, 0.7129, 0.6783], ["Lu", 0.7353, 0.0508, 0.9132], ["O", 0.3369, 0.2785, 0.8725], ["O", 0.2715, 0.818, 0.4755], ["O", 0.505, 0.0515, 0.7414], ["O", 0.1756, 0.1639, 0.6186], ["Lu", 0.5048, 0.4975, 0.9366], ["O", 0.7148, 0.8923, 0.9547], ["O", 0.6558, 0.5845, 0.784], ["O", 0.4929, 0.8365, 0.6391], ["Lu", 0.3356, 0.7441, 0.6618], ["O", 0.6954, 0.073, 0.679], ["O", 0.0179, 0.1891, 0.9391], ["Y", 0.273, 0.027, 0.4826]]}, "definitions": "The barrier for holes is the channel's valence edge less the insulator's, and that for electrons is the insulator's conduction edge less the channel's. By our own rule, the glass's valence edge passes over one filled level for every 20 anions, which in oxides usually puts it 0.2 to 0.7 eV under the highest, and with nitrogen can put it further. Its conduction edge passes over up to as many empty levels that are spread over fewer than ten atoms.", "run_times": ["r²SCAN and HSE06 on the channel's crystal in our DFT code (8 atoms): 15 s on 16 vCPUs (AMD EPYC).", "melt, quench and vibrations of the glass with PET-MAD, 6 runs (100 atoms): 1,882 to 2,860 s each on 4 vCPUs (AMD EPYC).", "r²SCAN relaxation of the glass in our DFT code, 6 runs (100 atoms): 301 to 1,227 s each on 16 vCPUs (AMD EPYC, Intel Xeon).", "levels of the glass in our DFT code, once with HSE06 and twice with dielectric-dependent PBE0, 6 runs (100 atoms): 494 to 802 s each on 16 vCPUs (AMD EPYC, Intel Xeon).", "melt and quench of the insulator on the channel with PET-MAD, 10 runs (215 atoms): 1,007 to 3,226 s each on 16 vCPUs (AMD EPYC).", "r²SCAN relaxation of the stack in our DFT code, 10 runs (215 atoms): 233 to 725 s each on 16 vCPUs (AMD EPYC, Intel Xeon)."]}